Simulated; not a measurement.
{"formula": "PbY6O12", "space_group": "P-1", "property": "magnetic ground state among collinear orders", "method": {"name": "r²SCAN", "program": "dft", "known_error": "On insulators without a U in our tests, it told rightly whether a magnet has a net moment or is an antiferromagnet in 124 of 135, missed measured ordered moments by 0.4 μB on average, and gave an order to 9 of 22 that really have none. Its competing phases and elements may have used any of our builds. Put on one zero, their energies agreed within 0.13 meV per atom in nine of ten, but about one magnetic run in fifty ended in another state."}, "notes": ["The moments are spins alone, and a site's is that within a sphere whose radius is about 0.4 of its atom's shortest bond.", "A label such as O3 counts that element's sites, in the structure's order.", "The values with spin–orbit coupling rest on a further run, with no atom moved and the spins started along c. All the others leave it out.", "Where the moments lie on non-metals, the gap in r²SCAN can be far narrower than a hybrid functional's."], "caution": "Some of these results are doubtful; see the notes after them.", "structure": {"cell": {"a": 6.366, "b": 6.594, "c": 6.64, "alpha": 98.67, "beta": 102.47, "gamma": 96.7}, "sites": [["Pb", "1a", 0, 0, 0], ["Y", "2i", 0.1519, 0.6127, 0.2938], ["Y", "2i", 0.3048, 0.1299, 0.6016], ["Y", "2i", 0.3831, 0.6866, 0.8531], ["O", "2i", 0.0465, 0.682, 0.93], ["O", "2i", 0.0535, 0.9392, 0.312], ["O", "2i", 0.1593, 0.4352, 0.5721], ["O", "2i", 0.3375, 0.0551, 0.9449], ["O", "2i", 0.4214, 0.819, 0.5688], ["O", "2i", 0.4506, 0.5951, 0.1809]], "relaxed_in": "r²SCAN", "starting_structure": "a calculated one from the Alexandria database"}, "values": {"magnetic_order": "ferrimagnetic", "kind_of_order_is_decided_in_this_method": false, "net_moment_μB_per_formula_unit": 1.0, "magnetisation_T": 0.044, "site_moments_μB": {"O3": [0.43, -0.43], "O6": [0.05, -0.05], "O4": 0.42, "O2": 0.07}, "with_spin_orbit": {"sizes_of_spin_moments_μB": {"O": {"from": 0.0, "to": 0.43}}, "net_spin_moment_μB_per_formula_unit": 1.0}, "without_it_on_the_same_k_points": {"sizes_of_spin_moments_μB": {"O": {"from": 0.0, "to": 0.43}}, "net_spin_moment_μB_per_formula_unit": 1.0}, "list_of_orders_from_another_structure_or_filling": [{"order": "parallel spins", "energy_meV_per_magnetic_atom": 0}, {"order": "spins opposed in 3/10 of the O–O pairs at 2.78 Å", "energy_meV_per_magnetic_atom": 24}, {"order": "spins opposed in 1/3 of the O–O pairs at 2.78 Å", "energy_meV_per_magnetic_atom": 28}, {"order": "spins opposed in all of the O–O pairs at 2.78 Å", "energy_meV_per_magnetic_atom": 39}]}, "ground_state": {"method": "r²SCAN", "program": "dft", "energy_above_hull_meV_per_atom": 60}, "notes_on_the_results": {"notes": ["By their coarse meshes of k-points, the list's energies can be several meV off.", "The runs in the list of orders had another structure, spin state or filling of the orbitals than the ground state, so their energies don't measure the coupling of its spins.", "The crystal's relaxation began in space group R-3 with 19 atoms in the primitive cell, and didn't keep that symmetry.", "The magnetic order is undecided, since the lowest states are too close to rank with confidence. One of them has a net moment of 2.0 μB per formula unit, and the values are for another. Spins are parallel out to 2.36 Å, and opposed in half of the O3–O4 pairs at 3.87 Å and in half at 4.33 Å.", "This is the lowest state found from 11 collinear starts. The list's distances and energies, per magnetic atom, are from rougher runs with fewer k-points, on the structure to which parallel spins first relaxed. The order that ends lowest has half at 3.77 Å opposed. With the two compared states relaxed and with the full k-points, this state lies within 0.1 meV per magnetic atom of parallel spins. The list leaves out the state without moments, which lies at +67. The atoms that count as magnetic here are 1/3 of the O.", "This order ends lower than any in the list, after a relaxation that strains the crystal by up to 4.9% and shifts atoms by up to 0.16 Å.", "Parallel spins gain 58 meV per magnetic atom when they are relaxed from this order's own structure. The comparison of the orders is with that state.", "The ground state's band edges weren't searched for again with spin–orbit coupling, so its gap with that may be too wide."]}}